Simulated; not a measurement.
{"formula": "Zr2Mn3Al", "space_group": "P6_3/mmc", "property": "relaxed structure and formation energy", "method": {"name": "r²SCAN", "program": "dft", "known_error": "On magnetic metals in our tests, it missed measured formation enthalpies by 0.08 eV per atom and volumes by 2% on average. Its competing phases and elements may have used any of our builds. Put on one zero, their energies agreed within 0.13 meV per atom in nine of ten, but about one magnetic run in fifty ended in another state."}, "notes": ["A learned potential took the relaxation's first steps, and DFT finished it. No distortion of lower symmetry was looked for, except any that an order of spins or orbitals brings, so the crystal may be unstable against one.", "In our tests the cohesive energies of 22 transition metals missed by 0.4 eV per atom on average, and a compound carries its elements' errors in proportion.", "The states at the Fermi level are averaged over about 0.1 eV.", "The formation energy is relative to ω-Zr (lower in r²SCAN than its usual form), antiferromagnetic δ-Mn (lower in r²SCAN than its usual form) and fcc Al.", "Our list of phases has no other structure of this formula, so none was compared.", "A non-collinear magnetic order, of which none was calculated, may be lower.", "r²SCAN can give a metal moments that are too large, or that the real one lacks, and can choose the wrong order.", "r²SCAN's large moments on Mn made several metals' volumes over 5% too large in our tests."], "caution": "Some of these results are doubtful; see the notes after them.", "structure": {"cell": {"a": 5.249, "c": 8.503}, "sites": [["Zr", "4f", "1/3", "2/3", 0.0672], ["Mn", "6h", 0.8287, 0.6574, 0.25], ["Al", "2a", 0, 0, 0]], "relaxed_in": "r²SCAN", "before_relaxation": {"source": "a calculated one from the Open Quantum Materials Database", "space_group": "P6_3/mmc", "cell": {"a": 4.975, "c": 8.318}, "sites": [["Zr", "4f", "1/3", "2/3", 0.0675], ["Mn", "6h", 0.8242, 0.6484, 0.25], ["Al", "2a", 0, 0, 0]]}}, "values": {"formation_energy_eV_per_atom": -0.292, "energy_above_hull_meV_per_atom": 17, "cohesive_energy_eV_per_atom": 4.4, "band_gap_eV": 0.0, "states_at_fermi_level_per_eV_per_atom": 0.72, "unenhanced_sommerfeld_coefficient_mJ_per_K2_per_mol_of_atoms": 1.69, "density_g_per_cm3": 6.13, "volume_Å3_per_atom": 16.91, "magnetic_order": "antiferromagnetic", "kind_of_order_is_decided_in_this_method": false, "net_moment_μB_per_formula_unit": 0.0, "dimensions_of_bonding": 3, "is_polar": false, "nearest_neighbours_Å": {"Mn–Mn": 2.55, "Mn–Al": 2.64, "Zr–Mn": 3.05}, "neighbours": {"Zr": "9 Mn (6 at 3.05 and 3 at 3.07 Å), 3 Al at 3.08 Å and 4 Zr (1 at 3.11 and 3 at 3.24 Å)", "Mn": "4 Mn (2 at 2.55 and 2 at 2.70 Å), 2 Al at 2.64 Å and 6 Zr (4 at 3.05 and 2 at 3.07 Å) [icosahedron]", "Al": "6 Mn at 2.64 Å and 6 Zr at 3.08 Å [icosahedron]"}, "lowest_mixture_of_other_formulas": [{"formula": "ZrMn2", "space_group": "P6_3/mmc", "share_of_atoms": 0.5, "formation_energy_eV_per_atom": -0.171, "structure_is_from": "the Materials Project"}, {"formula": "ZrMnAl", "space_group": "Cmcm", "share_of_atoms": 0.5, "formation_energy_eV_per_atom": -0.447, "structure_is_from": "our own calculations"}], "energy_above_that_mixture_meV_per_atom": 17}, "notes_on_the_results": {"notes": ["The hull is built from a list of measured and predicted phases of these elements, in the same method. Most of those were relaxed by a learned potential and then loosely by DFT, which in a few left the potential's cell as it was. Where a further search of such a phase's structure and magnetic order ended lower and lowers the hull, that result counts.", "The relaxed crystal is itself among the listed phases, one built by analogy with a form of Zr₂Fe₃Al.", "The magnetic order is undecided, since the lowest states are too close to rank with confidence.", "In its magnetic order, a distortion strains the crystal by up to 1.9% and shifts atoms by up to 0.03 Å, which is averaged out in the structure that is given."]}, "run_times": {"relaxation_and_ground_state": ["The learned potential PET-OMat, first guess at the structure, which DFT may not use (12 atoms): 13 s on 4 vCPUs (AMD EPYC).", "r²SCAN single point, 2 runs (12 atoms, spin-polarised): 17 s (75 k-points) and 31 s (320 k-points, light settings) on 4 vCPUs (AMD EPYC).", "r²SCAN relaxation, 6 runs (spin-polarised): from 12 s (12 atoms, 245 k-points, 3 steps) to 40 s (12 atoms, 245 k-points, 7 steps) on 16 vCPUs (AMD EPYC), summing to 2.8 min.", "r²SCAN single point, 3 runs (12 atoms, spin-polarised, light settings): from 14 s to 21 s (both of those: 320 k-points) on 4 vCPUs (AMD EPYC), summing to 54 s.", "r²SCAN single point, 19 runs (spin-polarised): from 8 s (24 atoms, 192 k-points, light settings) to 42 s (24 atoms, 224 k-points) on 16 vCPUs (AMD EPYC), summing to 6.7 min.", "r²SCAN single point with band energies (12 atoms, 500 k-points, bands at 193 k-points, spin-polarised): 59 s on 16 vCPUs (AMD EPYC).", "Together these used 2.9 vCPU-hours."]}}